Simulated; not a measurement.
{"fragment": "MoOBr4", "formula": "MoOBr4", "face": "Mo(110)", "about": "Part of a network of reactions for the thermal atomic layer deposition of Mo on itself. The slab was cut from the crystal at rev-vdW-DF2's lattice (a = 3.149 Å), and is 6.7 Å thick, with its lowest 50% of atoms held. In rev-vdW-DF2's tests of this slab with Cl, CO and an adatom, a finer k-mesh than the energies' moved an energy of adsorption by up to 0.03 eV (1.5%), a wider cell (where the site was the same) by 0.02 eV (0.8%), and more held layers by 0.02 eV (0.9%), where the percentages are of those energies' mean size. ", "method": "Plane-wave PAW DFT. rev-vdW-DF2 made the structures and vibrations, from starts that learned potentials proposed, and r²SCAN+rVV10, optB88-vdW and RPBE are single points on those structures. optB88-vdW is close kin to rev-vdW-DF2, so their agreement shows little, and RPBE has no dispersion, so it binds large fragments too weakly. A star marks what is adsorbed. Each fragment is alone in its cell on a clean face, where a film that grows is crowded and rough. Energies are electronic, with no zero-point energy unless they say so. The slab is Mo64, with its lowest 32 atoms held, in a cell of 1.12 nm² by 25 Å, with a dipole correction. Its k-mesh is 2×2 shifted for structures and 3×3 for energies, which are extrapolated from a Gaussian smearing of 0.2 eV. Each energy had a search for lower electronic states. rev-vdW-DF2's also tested for a magnet, and the other methods have spin only where it found one. Free molecules and solids were relaxed in rev-vdW-DF2 too, in cells and meshes of their own, and each method has one cutoff for them and the slab. Atoms count as bonded within 1.22 times the sum of their covalent radii plus 0.1 Å, and hollows of different stacking aren't told apart. Wavenumbers are with the slab held still, so by the reduced mass the stretch of a bond to one of its atoms is too low, by up to about half where that atom is much the lighter.", "search": "The learned potential PET-MAD relaxed 112 starts, which were made by docking it at random sites. It then tried 96 changes to the lowest. Another learned potential relaxed 144 more starts. DFT relaxed 4 of the proposed structures.", "known_errors": ["Against 9 binding energies of H, O and small molecules on Ru, Rh and Ir, derived from measurements, the mean absolute error was 0.33 eV (29% of the mean size) in rev-vdW-DF2, 0.49 (43%) in r²SCAN+rVV10, 0.33 (29%) in optB88-vdW and 0.29 (25%) in RPBE. In rev-vdW-DF2, all of them were too strong. RPBE's error is mostly that of NH₃ and two alkanes, which it binds too weakly or not at all. In rev-vdW-DF2, 7 differences between them of over 0.2 eV (0.61 on average) were 25% off, and 100% had the right sign. So rev-vdW-DF2 missed our pass mark (0.2 eV and 25%, with differences under 50% off and 85% right in sign). Trends between faces are barely tested. No measured case had a halogen, a precursor or a large ligand, or was on Mo or a compound.", "In all 26 whole reactions that were checked against tabulated enthalpies (of metal halides, carbonyls and RuO₄), all four methods put the way from the gaseous precursor to the film too far uphill, by a mean 1.6 to 1.9 eV a molecule (47% to 57% of the mean size). Their spread doesn't show this error, and how it's shared among the steps is unknown.", "A random 75 early fragments were searched again, about three times as hard and from another seed. In rev-vdW-DF2 that found a state over 0.1 eV lower (3% of a mean formation energy) in 6 of them, by at most 0.8 eV. The larger ones among them had had about 50 to 65 starts on PET-MAD, where later ones have 112."], "first_starts_that_became_something_else_on_PET-MAD": {"MoOBr2* + 2 Br*": 44, "MoOBr* + 3 Br*": 42, "MoOBr3* + Br*": 22, "MoBr3* + Br* + O*": 1, "others": 2}, "adsorption_energy_eV": {"reaction": "MoOBr4(g) → MoOBr4*", "rev-vdW-DF2": -6.52, "r²SCAN+rVV10": -7.23, "optB88-vdW": -6.45, "RPBE": -4.28, "range": "2.95 eV, 48% of their mean size (0.78 eV without RPBE)", "signs": "agree"}, "formation_energy_eV": {"reaction": "Mo(solid) + 4 HBr(g) + H2O(g) → MoOBr4* + 3 H2(g)", "rev-vdW-DF2": -7.56, "r²SCAN+rVV10": -8.19, "optB88-vdW": -7.86, "RPBE": -5.23, "range": "2.96 eV, 41% of their mean size (0.63 eV without RPBE)", "signs": "agree"}, "desorption": {"about": "Whole, by detailed balance with an ideal gas, assuming that every collision sticks with no barrier, on 15 sites a nm². It may react sooner. The adsorbate's atoms vibrate harmonically on a rigid slab, with imaginary modes and those under 50 cm⁻¹ raised to that, which understates the entropy of what is loosely bound.", "°C": [200, 300, 400], "rev-vdW-DF2_zero_point_change_on_adsorbing_eV": -0.0, "free_energy_of_adsorption_at_10_Pa_eV": {"rev-vdW-DF2": [-5.13, -4.85, -4.57], "r²SCAN+rVV10": [-5.84, -5.56, -5.29], "optB88-vdW": [-5.06, -4.78, -4.5], "RPBE": [-2.89, -2.61, -2.33]}, "log10_rate_constant_per_s": {"rev-vdW-DF2": [-51.0, -39.1, -30.7], "r²SCAN+rVV10": [-58.6, -45.4, -36.1], "optB88-vdW": [-50.3, -38.5, -30.2], "RPBE": [-27.2, -19.4, -14.0], "range": [31.4, 26.0, 22.1], "range_without_RPBE": [8.3, 6.9, 5.9]}}, "in_rev-vdW-DF2": {"bonded": "Mo to 4 Mo; Br to 3 Mo; Br to 2 Mo (×2); O to 3 Mo", "bonds_to_the_slab_Å": {"Mo1–Mo(s)": [2.51, 2.56, 2.84, 3.47], "Br2–Mo(s)": [2.69, 2.72, 2.88], "Br4–Mo(s)": [2.66, 2.71], "Br5–Mo(s)": [2.64, 2.76], "O6–Mo(s)": [2.1, 2.11, 2.12]}, "own_bonds_Å": {"Mo1–Br2": 2.83, "Mo1–Br3": 2.53, "Mo1–Br4": 2.74, "Mo1–Br5": 2.67, "Mo1–O6": 2.26}, "bader_charge_e": -2.09, "bader_charges_e": {"Mo1": 0.88, "Br2": -0.45, "Br3": -0.51, "Br4": -0.44, "Br5": -0.47, "O6": -1.1}, "work_function_eV": {"clean": 4.84, "with_it": 5.31}, "d_band_centre_of_the_bonded_atoms_when_clean_eV": -0.21, "largest_move_of_a_slab_atom_Å": 0.27, "wavenumbers_cm-1": "33 40 53 58 66 90 99 111 129 136 143 152 167 176 261 350 354 446", "structure_Å": "Mo1 0.00 0.00 2.03; Br2 -1.99 -2.00 2.24; Br3 0.37 -0.57 4.47; Br4 2.04 1.80 2.38; Br5 -1.27 2.31 2.44; O6 1.00 -1.91 1.35; Mo(s) -1.50 -0.28 -0.02; Mo(s) -0.45 -2.89 0.18; Mo(s) 1.42 -0.34 -0.01; Mo(s) 0.40 2.18 0.25; Mo(s) -3.22 -2.86 0.01; Mo(s) 3.16 2.21 0.00; Mo(s) -2.40 2.31 0.06; Mo(s) 2.32 -2.91 0.07"}, "doubts": ["Some of these results are doubtful; see the notes after them."], "notes_on_the_results": {"doubts": ["In DFT 3 of its 4 starts didn't stay whole, and the lowest of those became MoBr* + 3 Br* + O*, so this minimum may be a high and short-lived one, whose energy is no guide to how strongly the face binds it."]}, "run_times": ["a search for a fragment's poses with the learned potential PET-MAD (70 atoms): 732 s on 16 vCPUs (AMD EPYC).", "relaxations with a learned potential, and not DFT (70 atoms): 8 s on one shared H100.", "rev-vdW-DF2 relaxation of a slab, 5 runs (64 to 70 atoms): 29 to 432 s each on 16 vCPUs (AMD EPYC, Intel Xeon).", "rev-vdW-DF2 single point on a slab, with a search for lower electronic states, 3 runs (64 to 70 atoms): 20 to 345 s each on 16 vCPUs (AMD EPYC).", "r²SCAN+rVV10 single point on a slab, with a search for lower electronic states, 2 runs (64 to 70 atoms): 166 to 190 s each on 16 vCPUs (AMD EPYC).", "optB88-vdW single point on a slab, with a search for lower electronic states, 2 runs (64 to 70 atoms): 41 to 68 s each on 16 vCPUs (AMD EPYC).", "RPBE single point on a slab, with a search for lower electronic states, 2 runs (64 to 70 atoms): 45 to 52 s each on 16 vCPUs (AMD EPYC).", "rev-vdW-DF2 force constants of an adsorbate by finite differences in the DFT code (70 atoms): 650 s on 16 vCPUs (AMD EPYC)."]}